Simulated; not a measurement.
{"reaction": "RuCpEt(CO)2 → RuCpEt(CO) + CO", "what": "Loss of CO from dicarbonyl(cyclopentadienyl)(ethyl)ruthenium as a neutral molecule, in the gas", "ligands": {"Cp": "cyclopentadienyl", "Et": "ethyl", "CO": "carbonyl"}, "about": "Each species is calculated as one uncharged molecule in vacuum, in its lowest form found, whatever its form in a real solid, liquid or vapour. Molecules are chosen to fill series, and some have never been made.", "series": ["Loss of CO from RuCp(CO)2Z as a neutral molecule, in the gas"], "method": {"program": "The DFT code, in Gaussian basis sets, with all electrons and scalar relativity (X2C).", "structures": "Shapes, conformers and spins were searched with the learned potential OrbMol-v2. The lowest few of each spin were then relaxed in PBE0-D3(BJ), which also gave the harmonic vibrations. That used x2c-TZVPPall on C and H, and the energies' basis on other atoms.", "energies": "Single points on those structures, each with a search for lower electronic states, in x2c-TZVPPall (quadruple zeta from K on) with added diffuse functions, and with no counterpoise correction. Open shells are unrestricted, and so is a singlet where that lowers it. Each species has the spin that is lowest in ωB97M-V, which is the main method. ωB97M(2) is a double hybrid. Its second-order term can fail badly for a partly filled d shell, above all in the first row.", "CCSD(T)": "On restricted Hartree–Fock orbitals, in x2c-TZVPPall, plus MP2's change on going to x2c-QZVPPall with added diffuse functions. Hf to Hg instead have cc-pwCVTZ-PP and cc-pwCVQZ-PP, with core potentials. The valence is correlated, with any shells just under it, and the rest is frozen. It isn't extrapolated to a complete basis.", "thermal_terms": "An ideal gas at 1 bar, of rigid rotors with PBE0-D3(BJ)'s unscaled harmonic vibrations. The entropy of modes under about 100 cm⁻¹ is damped by Grimme's formula. Only one conformer counts, so entropies and free energies of floppy molecules are rough. All the methods share these terms, and the spin–orbit shift.", "charges_and_bond_orders": "Intrinsic charges and spin populations come from the DFT code's own form of intrinsic atomic orbitals, and bond orders are Wiberg–Mayer indices in similar orbitals.", "spin_orbit_coupling": "Its shift is that of self-consistent two-component PBE0, in a triple-zeta basis with spin–orbit core potentials on heavy atoms. A light degenerate radical has its first-order lowering instead, and a free F, Cl or Br atom has its hydride's shift plus that lowering (an atom's from the DFT code's built-in PBE atom)."}, "check_against_measurements": "On 25 measured binding enthalpies of neutral ligands (mostly CO on transition metals, and amines and ethers on group 13), ωB97M-V is off by a mean of 13 kJ/mol (12%), and misses the marks that were set beforehand. Its changes between like molecules are 52% off, and 23 of the 27 clear ones have the right sign. The other methods' mean errors are PBE0-D3(BJ) 14% (a miss), r²SCAN-D4 17% (a miss), ωB97M(2) 27% (a miss), CCSD(T) 9.9% on 18. CCSD(T)'s leaves out 2 cases with a free Cu atom or opposed spins, withheld by a rule made after this check showed that such values can be far off.", "check_of_the_search": "Of 139 random reactions that were searched again, with 2.5 times the effort and other random starts, 0 of 263 species and 2 of 32 saddles came out over 4 kJ/mol lower. The largest fall in a barrier was 41 kJ/mol (13%). The reaction enthalpies moved by a mean of 0.1 kJ/mol (0.04%). That leaves out 1 whose repeat hadn't ended.", "products_less_reactants": {"enthalpy_at_298_K_kJ_per_mol": {"ωB97M-V": 132.9, "PBE0-D3(BJ)": 160.0, "r²SCAN-D4": 174.4, "ωB97M(2)": 144.1, "CCSD(T)": 140.5}, "agreement": "The 5 values agree on its sign. They span 41 kJ/mol, or 31% of ωB97M-V's.", "its_parts_kJ_per_mol": {"ωB97M-V electronic energy": 145.8, "spin–orbit shift": -0.1, "PBE0-D3(BJ) zero-point energy": -14.5, "heating to 298 K": 1.8}, "PBE0-D3(BJ)_entropy_at_298_K_J_per_mol_K": 150, "ωB97M-V_Gibbs_energy_at_1_bar_kJ_per_mol": {"298 K": 88, "500 K": 56, "700 K": 25}, "D3(BJ)_dispersion's_part_of_PBE0's_value_kJ_per_mol": 10.0}, "the_broken_bond_in_PBE0-D3(BJ)": {"ligand": "CO", "distances_Å": {"Ru–C": 1.851}, "bond_order": 1.09, "relaxed_force_constant_N_per_m": 351, "ligand's_intrinsic_charge_e": -0.06, "ligand's_Bader_charge_e": -0.18, "electronic_energy_to_part_the_unrelaxed_fragments_kJ_per_mol": 271, "their_relaxation_afterwards_kJ_per_mol": {"the rest": -95, "the ligand": -3}}, "ceilings_on_the_rate": {"method": "A rough ceiling, as no path was searched: the equilibrium constant, times the rate at which the two products would rejoin if every collision of hard spheres 5 Å across did so, and at most kT/h. A barrier to rejoining, a change of spin or the need to line up makes the real rate lower, perhaps by powers of ten. It's the forward rate alone, in the high-pressure limit, so a small molecule at a reactor's pressure can be far slower, and a surface far faster. The rates aren't checked against measurements, and an error of 10 kJ/mol changes one 8-fold at 300 °C. The methods share their entropies, whose error can be tenfold too, and isn't in the spread.", "200 °C": {"log10_of_the_rate_per_s": {"ωB97M-V": 3.2, "PBE0-D3(BJ)": 0.2, "r²SCAN-D4": -1.4, "ωB97M(2)": 2.0, "CCSD(T)": 2.4}, "spread_across_methods_in_powers_of_ten": 4.6, "in_ωB97M-V": {"set_by": "the products' parting", "ΔH_kJ_per_mol": 132, "log10_of_the_prefactor_of_exp(−ΔH/RT)_per_s": 17.7}}, "300 °C": {"log10_of_the_rate_per_s": {"ωB97M-V": 5.8, "PBE0-D3(BJ)": 3.3, "r²SCAN-D4": 2.0, "ωB97M(2)": 4.7, "CCSD(T)": 5.1}, "spread_across_methods_in_powers_of_ten": 3.8, "in_ωB97M-V": {"set_by": "the products' parting", "ΔH_kJ_per_mol": 131, "log10_of_the_prefactor_of_exp(−ΔH/RT)_per_s": 17.7}}, "400 °C": {"log10_of_the_rate_per_s": {"ωB97M-V": 7.6, "PBE0-D3(BJ)": 5.4, "r²SCAN-D4": 4.3, "ωB97M(2)": 6.7, "CCSD(T)": 7.0}, "spread_across_methods_in_powers_of_ten": 3.2, "in_ωB97M-V": {"set_by": "the products' parting", "ΔH_kJ_per_mol": 130, "log10_of_the_prefactor_of_exp(−ΔH/RT)_per_s": 17.7}}}, "species": [{"species": "RuCpEt(CO)2", "name": "dicarbonyl(cyclopentadienyl)(ethyl)ruthenium", "formula": "C9H10O2Ru", "spin": "singlet", "spins_tried": ["singlet", "triplet", "quintet"], "starts_relaxed": {"by the learned potential": 46, "by DFT, until clearly higher": 8}, "in_PBE0-D3(BJ)": {"bonds_to_the_centre": [{"ligand": "Cp", "count": 1, "binds": "by 5 of its 5 possible donor atoms", "distances_Å": {"Ru–C": [2.265, 2.267, 2.27, 2.273, 2.274]}, "sum_of_those_bonds'_orders": 1.09, "ligand's_intrinsic_charge_e": -0.31}, {"ligand": "Et", "count": 1, "distances_Å": {"Ru–C": 2.145}, "bond_order": 0.7, "relaxed_force_constant_N_per_m": 186, "ligand's_intrinsic_charge_e": -0.2}, {"ligand": "CO", "count": 2, "distances_Å": {"Ru–C": 1.85}, "bond_order": 1.09, "relaxed_force_constant_N_per_m": 352, "ligand's_intrinsic_charge_e": -0.07}], "angles_degrees": {"C–Ru–C": [87, 90], "C–Ru–Cp": [120, 130]}, "centre's_charge_e": {"intrinsic": 0.64, "Bader": 0.78}, "dipole_moment_D": 3.17, "highest_filled_level_eV": -6.56, "orbital_gap_eV": 5.87, "zero_point_energy_kJ_per_mol": 440.9, "entropy_at_298_K_J_per_mol_K": 464, "strongest_harmonic_infrared_bands_[cm⁻¹,km/mol]": [[601, 57], [824, 68], [2063, 937], [2117, 788], [3019, 50]], "atoms_Å": "Ru 0.000 0.000 0.000; C 1.289 1.782 0.540; C 2.094 0.604 0.635; C 1.554 -0.217 1.645; C 0.407 0.445 2.186; C 0.264 1.679 1.510; H 1.455 2.615 -0.124; H 2.965 0.384 0.038; H 1.936 -1.176 1.956; H -0.217 0.083 2.987; H -0.519 2.401 1.679; C -1.895 2.151 -1.152; C -1.936 0.813 -0.439; H -2.905 2.552 -1.292; H -1.441 2.069 -2.142; H -1.324 2.900 -0.599; H -2.527 0.107 -1.023; H -2.433 0.908 0.530; C 0.215 -0.192 -1.828; O 0.358 -0.303 -2.958; C -0.833 -1.652 0.067; O -1.346 -2.674 0.124"}}, {"species": "RuCpEt(CO)", "name": "carbonyl(cyclopentadienyl)(ethyl)ruthenium", "formula": "C8H10ORu", "spin": "singlet", "spins_tried": ["singlet", "triplet", "quintet"], "starts_relaxed": {"by the learned potential": 62, "by DFT, until clearly higher": 6}, "in_PBE0-D3(BJ)": {"bonds_to_the_centre": [{"ligand": "Cp", "count": 1, "binds": "by 5 of its 5 possible donor atoms", "distances_Å": {"Ru–C": [2.194, 2.217, 2.236, 2.239, 2.247]}, "sum_of_those_bonds'_orders": 1.35, "ligand's_intrinsic_charge_e": -0.3}, {"ligand": "Et", "count": 1, "distances_Å": {"Ru–C": 2.092}, "bond_order": 0.66, "relaxed_force_constant_N_per_m": 202, "ligand's_intrinsic_charge_e": -0.12}, {"ligand": "CO", "count": 1, "distances_Å": {"Ru–C": 1.846}, "bond_order": 1.18, "relaxed_force_constant_N_per_m": 342, "ligand's_intrinsic_charge_e": -0.14}], "angles_degrees": {"C–Ru–C": [91], "C–Ru–Cp": [129, 130]}, "centre's_charge_e": {"intrinsic": 0.57, "Bader": 0.66}, "dipole_moment_D": 2.66, "highest_filled_level_eV": -6.05, "orbital_gap_eV": 5.5, "zero_point_energy_kJ_per_mol": 413.0, "entropy_at_298_K_J_per_mol_K": 416, "strongest_harmonic_infrared_bands_[cm⁻¹,km/mol]": [[534, 29], [581, 24], [818, 42], [2052, 977], [3125, 25]], "atoms_Å": "Ru 0.000 0.000 0.000; C 0.087 -1.720 1.396; C 0.599 -0.583 2.074; C 1.769 -0.149 1.377; C 1.979 -1.010 0.281; C 0.918 -1.973 0.275; H -0.789 -2.286 1.670; H 0.195 -0.142 2.971; H 2.392 0.690 1.647; H 2.783 -0.948 -0.434; H 0.798 -2.777 -0.433; C -1.348 1.784 0.251; C -2.026 0.486 0.191; H -1.331 2.276 1.221; H -1.595 2.487 -0.542; H -0.118 1.728 -0.014; H -2.681 0.314 -0.655; H -2.446 0.121 1.123; C -0.148 0.002 -1.840; O -0.206 -0.049 -2.988"}}, {"species": "CO", "name": "carbon monoxide", "formula": "CO", "smiles": "[C-]#[O+]", "spin": "singlet"}], "run_times": ["search over shapes, conformers and spins, with the learned potential OrbMol-v2, 3 runs (2 to 22 atoms): 11 to 231 s each on 4 vCPUs (AMD EPYC, Intel Xeon).", "PBE0-D3(BJ) relaxations and vibrations, in the DFT code (22 atoms): 647 s on 16 vCPUs (AMD EPYC).", "single points in four functionals, with PBE0's charges and bond orders, in the DFT code (22 atoms): 121 s on 16 vCPUs (AMD EPYC).", "PBE0-D3(BJ) relaxations and vibrations, in the DFT code (20 atoms): 549 s on 8 vCPUs (AMD EPYC).", "single points in four functionals, with PBE0's charges and bond orders, in the DFT code (20 atoms): 305 s on 8 vCPUs (AMD EPYC).", "PBE0-D3(BJ) relaxations and vibrations, in the DFT code (2 atoms): 6 s on 4 vCPUs (AMD EPYC).", "single points in four functionals, with PBE0's charges and bond orders, in the DFT code (2 atoms): 9 s on 4 vCPUs (AMD EPYC).", "PBE0 single points without and with spin–orbit coupling, in the DFT code, 2 runs (20 to 22 atoms): 13 to 18 s each on 8 vCPUs (AMD EPYC).", "CCSD(T) in a triple-zeta basis, and MP2 in a quadruple-zeta one, in the DFT code (22 atoms): 37 s on one H200.", "CCSD(T) in a triple-zeta basis, and MP2 in a quadruple-zeta one, in the DFT code (20 atoms): 488 s on 32 vCPUs (AMD EPYC).", "PBE0 single points without and with spin–orbit coupling, in the DFT code (2 atoms): 3 s on 4 vCPUs (AMD EPYC).", "CCSD(T) in a triple-zeta basis, and MP2 in a quadruple-zeta one, in the DFT code (2 atoms): 3 s on 4 vCPUs (AMD EPYC).", "PBE0-D3(BJ) single points of the two unrelaxed fragments, in the DFT code (20 atoms): 51 s on 8 vCPUs (AMD EPYC)."]}